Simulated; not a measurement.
{"formula": "Rb2NaUSe4", "space_group": "P2/m", "property": "effective masses", "method": {"name": "r²SCAN+rVV10 without spin–orbit coupling or phonons, as the bare bands' conductivity masses, averaged over each edge's carriers at 300 K", "program": "The DFT code and BoltzTraP2 26.3.1"}, "notes": ["A carrier's mass is the harmonic mean over directions.", "The distance to the next band is the least at one k-point, among the states within 0.1 eV of the edge.", "The moments are held in their order, which a real crystal may have lost at 300 K. Another order, even of nearly the same energy, can halve or double a heavy mass.", "Values are capped at 50 mₑ. A heavier mass is only rough, and the interpolation's noise can make it far too light.", "In reality an actinide's 5f bands are much changed by spin–orbit coupling and by correlation, which are left out, so the figures for any edge that is made of them are only a rough guide.", "The remaining notes are on the crystal's structure and ground state.", "A partly filled 5f shell has several states in r²SCAN, and a calculation can end in one that is up to 0.1 eV per atom above the lowest, with another gap and another ranking of the magnetic orders.", "The ground state's moments on uranium are the spins alone, without the orbital moments that spin–orbit coupling brings. The real moments on uranium, and their order, may be quite different, or they may vanish.", "r²SCAN puts the filled 5f levels of uranium too high and the empty ones too low, so the real gap may be much wider than r²SCAN's.", "With spin–orbit coupling a gap in r²SCAN+rVV10 is usually too narrow, so it needn't be nearer the real one than the gap without.", "r²SCAN+rVV10 can choose the wrong magnetic order, or give one to a crystal that really has none."], "caution": "Some of these results are doubtful; see the notes after them.", "values": {"electron_mass_mₑ": 9.6, "electron_masses_by_direction_mₑ": {"along b": 3.4, "at 3° from a": "over 50", "at 3° from the normal to the ab plane": "over 50"}, "electron_density_of_states_mass_mₑ": 11, "effective_density_of_conduction_states_at_300_K_per_cm3": 9.7e+20, "distance_to_the_next_conduction_band_of_its_spin_eV": 0.0, "hole_mass_mₑ": 2.1, "hole_masses_by_direction_mₑ": {"at 6° from the normal to the ab plane": 1.4, "along b": 1.9, "at 6° from a": 5.5}, "hole_density_of_states_mass_mₑ": 3.0, "effective_density_of_valence_states_at_300_K_per_cm3": 1.3e+20, "distance_to_the_next_valence_band_of_its_spin_eV": 0.05}, "structure": {"cell": {"a": 7.338, "b": 4.305, "c": 8.144, "beta": 107.28}, "sites": [["Rb", "1a", 0, 0, 0], ["Rb", "1e", 0.5, 0.5, 0], ["Na", "1f", 0, 0.5, 0.5], ["U", "1g", 0.5, 0, 0.5], ["Se", "2m", 0.2646, 0, 0.6952], ["Se", "2n", 0.287, 0.5, 0.3072]], "relaxed_in": "r²SCAN+rVV10", "starting_structure": "a calculated one from the Alexandria database"}, "ground_state": {"method": "r²SCAN+rVV10", "program": "dft", "energy_above_hull_meV_per_atom": 16, "magnetic_order": "antiferromagnetic"}, "notes_on_the_results": {"notes": ["Electrons: 3.39 mₑ along b, 68 at 3° from a and 360 at 3° from the normal to the ab plane, with a harmonic mean of 9.61. Their density-of-states mass, with all bands and valleys, is 11.4 mₑ. At the edge's own wavevector, the next band of its spin lies 0.29 eV higher. Among the states within 0.1 eV of the edge, that vertical distance falls to zero.", "HSE06 puts a band edge in another valley, so the masses may differ from these.", "The gap of these bands, 0.94 eV, is well under HSE06's, 1.79, so their edges may be other states than the real ones, or have other shapes.", "The magnetic cell is twice as large as the crystal's primitive cell. That folds the bands, so the next band can be the same one, brought from another wavevector."], "on_the_method": {"known_error": "We have no test on magnets or on bands as narrow as its electrons', whose masses depend strongly on the functional, and whose real carriers often hop as small polarons."}}, "run_times": {"this_property": ["r²SCAN+rVV10 single point with band energies, 6 runs (16 atoms, 84 k-points, spin-polarised): from 23 s (bands at 1 k-point) to 2.0 min (bands at 320 k-points) on 16 vCPUs, summing to 5.8 min.", "BoltzTraP2, band interpolation and Boltzmann transport (16 atoms, 14 bands, 407 irreducible k-points): 5 s on 4 vCPUs (AMD EPYC).", "Together these used 92 vCPU-minutes."]}}